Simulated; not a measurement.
{"film": "amorphous InGaZnO₄ (cooled at 3 K/ps)", "defect": "two H in an oxygen vacancy", "method": "Plane-wave PAW DFT in VASP 6.6.1, with the potentials In_d, Ga_d_GW, Zn, O and H, at 450 eV, in a periodic amorphous cell of about 72 metal atoms, made self-consistent at the one k-point (¼, ¼, ¼). Each run begins with a rough one in PBEsol, which in a charged cell gives a BRMIX warning, as it starts from neutral atoms. Every run is a single point at a structure that r²SCAN relaxed in our DFT code, in a cell that a learned potential had quenched. A defect's structure is a minimum from a search about one site. It needn't be the lowest there, nor its charge the stable one. The cell has one defect for about 100 O, and a uniform background cancels any charge. Its O are matched to the perfect film's by the least movement, which also names any vacant site, and a distance from the defect is from the nearest of that site and its H. r²SCAN and LAK are meta-GGAs, and HSE06 is a screened hybrid. A quadrupole coupling, as NMR sees it, is C_Q = eQV_zz/h, where V_zz is the largest principal value in size of the electric field gradient at the nucleus, with the atoms at rest and no spin. η is that tensor's asymmetry, from 0 to 1, and near 1 the sign of C_Q means little. Q is 2.85783 for ²H, −25.58 for ¹⁷O, 772 for ¹¹⁵In, 107 for ⁷¹Ga and 122 for ⁶⁷Zn, in mb (Pyykkö, Mol. Phys. 116, 1328, 2018), the last good to 8%. The cores are frozen, so their polarisation is left out. The atoms described are any H, any hydroxyl's O, the nearest metal to any H on metal and, where electrons are trapped, the nearby metal or pair of metals whose spheres gain most s electrons in r²SCAN. Beside an H, those must also match the metals that hold the electrons in our DFT code. If that leaves no O or no metal, the most changed one is added, which is that within 4 Å whose 1s level the defect moves most, up or down. In, Ga and Zn count as bonded to O within 2.65, 2.35 and 2.5 Å, and to H within 2.45, 2.2 and 2.25, and H to O within 1.3.", "film's_making": "The film is modelled by 8 cubic, periodic and stoichiometric cells of 168 atoms, with no surface and no hydrogen of their own. A learned potential cooled each from a melt, at 3 K/ps from 1,900 to 700 K, at no pressure. r²SCAN relaxed the cells to zero pressure, though a cube keeps a shear stress of about 1 GPa, and aged them: it put a vacancy (neutral, and +2) or a proton at each O, or a hydride beside each metal atom, relaxed, undid that and relaxed again, and kept any form that was over 0.04 eV lower with no O–O or metal–metal bond. A wider search can still find lower ones. A sputtered or ALD film isn't made so, and its structure may differ.", "known_errors": "Against PySCF's r²SCAN with all electrons in 11 small molecules, the gradients at In, Ga and Zn were on average 10 to 12% too small with the usual potentials, and 2 to 4% with semicore ones, which free the next s and p shells. With either they were about 4% too small at O, and 3% too large at H. In four cells of amorphous InGaZnO₄, semicore potentials raised In's by 10%, Ga's by 9% and Zn's by 4%. No value here is corrected for that. In five defects' cells with the usual potentials, a cutoff of 600 eV or four k-points moved an element's in r²SCAN by under 1% on average. No larger cell was tried, and no second code has repeated a film.", "lab_check": "Against seven measured couplings of Zn, Ga and O in crystalline oxides and hydroxides, r²SCAN's median miss was 20%, which misses our bar of 15%, LAK's 20% and HSE06's 18%. r²SCAN's were 20 to 26% too small at three Ga, 43% at the one Zn, and up to 17% too large at three O. With semicore potentials, which we tried afterwards, its median miss was 18%. We found none at In or H, or in a film.", "series": "Quadrupole couplings: pairs of H in oxygen vacancies in amorphous InGaZnO₄ (cooled at 3 K/ps)", "cell": {"name": "cell 7, site 114", "atoms_with_no_defect": "In24 Ga24 Zn24 O96", "side_Å": 12.9, "film's_density_g/cm³": 5.88}, "charge": "0", "hydrogen_is": "two H on metals", "metals_about_the_vacant_site_in_the_perfect_film": "In3Zn", "atoms_within_4_Å_of_the_defect_or_described_below,_by_their_numbers_in_this_cell,_xyz_in_Å": "the vacant site: -0.60 -0.27 -0.43; H 167: 0.00 0.00 0.00; H 168: -1.65 -0.79 -1.47; Zn 51: -1.31 -2.06 -0.46; In 19: -1.12 0.48 1.54; In 4: 1.32 -0.65 -1.40; In 16: -1.51 1.31 -1.79; Ga 36: 1.80 0.84 1.17; O 101: -2.42 1.33 0.13; O 135: 0.61 -2.50 -0.21; O 132: 0.75 -0.55 2.38; O 82: 2.00 1.44 -0.66; O 154: 0.35 2.04 1.50; O 153: 0.20 0.49 -2.79; O 115: -4.24 -1.17 -0.87; O 126: -1.95 -1.60 1.53; O 130: 2.57 -0.85 0.57; O 124: -2.39 -3.45 -1.23; Ga 31: -3.75 -2.54 -2.03; O 104: -3.21 1.11 -3.09; Ga 43: 1.46 -2.15 1.49; O 106: -3.60 -1.92 -3.76; Zn 57: -3.83 -1.47 0.97; Zn 55: -2.85 -0.06 -4.60; In 10: -4.78 0.63 -1.76; O 163: 1.27 -2.41 -2.72; Ga 45: 0.22 0.05 -4.60; O 119: -0.62 3.25 -1.77; Zn 62: 1.30 2.96 -2.06", "nuclei": [{"nucleus": "²H of atom 167", "is": "an H on metal", "neighbours_(and_how_many_O_each_metal_has)": "In at 1.97 Å (5 O), In at 2.03 Å (6 O); nearest O at 2.55 and 2.55 Å", "C_Q_MHz": {"r²SCAN": 0.046, "LAK": 0.048, "HSE06": 0.048}, "η": {"r²SCAN": 0.2, "LAK": 0.2, "HSE06": 0.19}}, {"nucleus": "²H of atom 168", "is": "an H on metal", "neighbours_(and_how_many_O_each_metal_has)": "Zn at 1.66 Å (3 O), In at 2.13 Å (4 O); nearest O at 2.61 and 2.68 Å", "C_Q_MHz": {"r²SCAN": 0.058, "LAK": 0.06, "HSE06": 0.061}, "η": {"r²SCAN": 0.16, "LAK": 0.16, "HSE06": 0.15}}, {"nucleus": "¹⁷O of atom 101", "is": "the most changed O within 4 Å", "neighbours_(and_how_many_O_each_metal_has)": "Ga at 1.87 Å (5 O), In at 2.10 Å (5 O), In at 2.12 Å (4 O)", "from_the_defect_Å": 2.5, "in_the_perfect_film": "Ga at 1.83 Å (5 O), In at 2.10 Å (6 O), In at 2.15 Å (5 O)", "moved_from_there_Å": 0.2, "in_the_perfect_film_in_r²SCAN": {"C_Q_MHz": 4.6, "η": 0.25}, "C_Q_MHz": {"r²SCAN": 4.93, "LAK": 4.54, "HSE06": 5.18}, "η": {"r²SCAN": 0.34, "LAK": 0.37, "HSE06": 0.32}}, {"nucleus": "¹¹⁵In of atom 19", "is": "the nearest metal to an H on metal", "neighbours": "O at 2.05, 2.10, 2.14, 2.25 and 2.29 Å; H at 1.97 Å; nearest metal Ga at 2.96 Å", "from_the_defect_Å": 1.97, "in_the_perfect_film": "O at 2.07, 2.10, 2.14, 2.17, 2.27 and 2.30 Å; nearest metal Ga at 3.03 Å", "moved_from_there_Å": 0.08, "in_the_perfect_film_in_r²SCAN": {"C_Q_MHz": -152, "η": 0.46}, "C_Q_MHz": {"r²SCAN": -155, "LAK": -154, "HSE06": -163}, "η": {"r²SCAN": 0.31, "LAK": 0.31, "HSE06": 0.31}}, {"nucleus": "⁶⁷Zn of atom 51", "is": "the nearest metal to an H on metal", "neighbours": "O at 1.92, 1.99 and 2.14 Å; H at 1.66 Å; nearest metal Ga at 2.94 Å", "from_the_defect_Å": 1.66, "in_the_perfect_film": "O at 1.90, 1.98, 2.00 and 2.08 Å; nearest metal Zn at 2.95 Å", "moved_from_there_Å": 0.27, "in_the_perfect_film_in_r²SCAN": {"C_Q_MHz": -23.7, "η": 0.65}, "C_Q_MHz": {"r²SCAN": 18.7, "LAK": 19.0, "HSE06": 19.3}, "η": {"r²SCAN": 0.27, "LAK": 0.24, "HSE06": 0.27}}], "other_atoms_within_4_Å": {"columns": "the atom (and its neighbours), its distance from the defect in Å, C_Q in MHz in the perfect film in r²SCAN, the same here in r²SCAN, LAK and HSE06, and η here in r²SCAN", "rows": ["In 4 (6 O and 1 H, was 7 O) 2.03 -128 68 67 70 0.47", "In 16 (4 O and 1 H, was 5 O) 2.13 94 185 183 192 0.28", "Ga 36 (5 O) 2.31 19.5 18.4 18.5 18.9 0.25", "O 135 (InGa2Zn) 2.54 2.91 2.97 2.87 2.98 0.27", "O 132 (InGa3) 2.55 2.71 2.47 2.36 2.56 0.45", "O 82 (In2GaZn) 2.55 -1.87 -2.07 -2.00 -2.08 0.71", "O 154 (InGa2) 2.55 5.59 5.52 5.20 5.74 0.55", "O 153 (In2Ga) 2.60 4.15 4.97 4.67 5.19 0.46", "O 115 (InGaZn) 2.68 4.38 4.95 4.66 5.11 0.22", "O 126 (InGaZn2) 2.73 -2.94 -3.02 -2.87 -3.13 0.40", "O 130 (InGa2Zn) 2.76 -2.65 -2.16 -2.09 -2.21 0.71", "O 124 (GaZn2) 2.77 5.23 4.78 4.45 4.98 0.59", "Ga 31 (4 O) 2.79 13.3 14.9 14.9 15.5 0.78", "O 104 (In3Zn) 2.94 2.34 2.07 1.96 2.16 0.31", "Ga 43 (5 O) 3.00 -14.8 -17.6 -17.6 -18.1 0.63", "O 106 (GaZn3) 3.21 1.93 2.02 1.83 -2.11 0.95", "Zn 57 (4 O) 3.34 16.9 15.8 16.1 16.1 0.56", "Zn 55 (4 O) 3.43 42.4 41.3 42.1 41.6 0.57", "In 10 (5 O) 3.44 130 135 135 141 0.36", "O 163 (InGa3) 3.57 -2.83 -2.92 -2.75 -3.07 0.26", "Ga 45 (4 O) 3.74 12.8 14.4 14.4 15.1 0.54", "O 119 (InZn3) 3.75 -2.11 -2.17 -2.03 -2.32 0.21", "Zn 62 (5 O) 3.83 -23.9 -23.7 -24.2 -24.3 0.55"]}, "run_times": ["r²SCAN ground state, with core levels and field gradients, in VASP, 2 runs (168 to 169 atoms): 655 to 1,044 s each on 16 vCPUs (AMD EPYC, Intel Xeon).", "LAK ground state, with core levels and field gradients, in VASP (169 atoms): 995 s on 16 vCPUs (AMD EPYC).", "HSE06 ground state, with core levels and field gradients, in VASP (169 atoms): 2,879 s on 16 vCPUs (Intel Xeon)."]}